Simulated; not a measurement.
{"formula": "K2O2", "space_group": "Cmce", "property": "relaxed structure and ground state", "method": {"name": "PBE+D3", "program": "dft", "in_general": "The crystal is relaxed with density functional theory in a plane-wave PAW code, using PBE+D3, with spin. That is PBE, a GGA functional, with the D3(BJ) correction for dispersion forces. DFT starts from a learned potential's guess (PET-MAD or PET-OMat) where that lies near the starting structure, and from the starting structure too where the guess goes far. A few collinear magnetic orders are tried wherever a moment survives, and the relaxation keeps the starting symmetry unless such an order lowers it. All this is at 0 K, for perfectly ordered crystals, without zero-point energy, spin–orbit coupling or a Hubbard U."}, "notes": ["Its formula, as written here, counts as 2 formula units."], "structure": {"cell": {"a": 6.739, "b": 6.958, "c": 6.445}, "sites": [["K", "8e", 0.25, 0.1596, 0.25], ["O", "8f", 0, 0.0875, 0.5699]], "relaxed_in": "PBE+D3", "starting_structure": "a measured one from the Crystallography Open Database", "before_relaxation": {"space_group": "Cmce", "cell": {"a": 6.736, "b": 7.001, "c": 6.479}, "sites": [["K", "8e", 0.25, 0.16, 0.25], ["O", "8f", 0, 0.088, 0.566]]}}, "values": {"volume_Å3_per_atom": 18.89, "density_g_per_cm3": 2.42, "formation_energy_eV_per_atom": -1.159, "band_gap_eV": 2.53, "least_direct_gap_eV": 2.61, "magnetic_order": "none"}, "measured": ["Measured at an unlisted temperature: a = 6.736 Å, b = 7.001 Å and c = 6.479 Å (Wyckoff, Crystal Structures, volume 1, 1963; COD 9008989). The relaxed volume is 1.1% smaller. In the measured cell, the relaxed fractional coordinates put every atom within 0.03 Å of its measured place."], "notes_on_the_results": {"notes": ["Relaxed K₂O₂ (its formula unit is taken as KO): space group Cmce, 8 atoms in the primitive cell, 18.89 Å³ per atom, 2.42 g/cm³", "Neighbours: K has 6 O (2 at 2.67, 2 at 2.70 and 2 at 2.71 Å). O has 1 O at 1.51 Å and 6 K (2 at 2.67, 2 at 2.70 and 2 at 2.71 Å). The shortest K–K distance is 3.37 Å.", "Formation energy: −1.159 eV per atom, from bcc K (space group Im-3m) and O₂ molecules.", "Magnetism: no moments survive from a start with parallel spins.", "Band gap (PBE+D3): 2.53 eV, indirect, from the zone-boundary point k = (0, 1, 0) to a point near k = (0, 0.33, 0). The least direct gap is 2.61 eV, at a point near k = (0, 0.33, 0). Here k is in the reciprocal axes of the conventional cell."]}, "run_times": {"this_calculation": ["PBE+D3 single point, 2 runs (8 atoms): 6 s (72 k-points, spin-polarised) and 6 s (256 k-points) on 4 vCPUs (AMD EPYC).", "PBE+D3 relaxation (8 atoms, 72 k-points, 5 steps): 5 s on 4 vCPUs (AMD EPYC).", "PBE+D3 single point with band energies, 2 runs (8 atoms, 72 k-points): 4 s (bands at 12 k-points) and 10 s (bands at 92 k-points) on 4 vCPUs (AMD EPYC).", "s-dftd3, D3 dispersion energies at several volumes (8 atoms): 1 s on 4 vCPUs (AMD EPYC).", "Together these used 2.1 vCPU-minutes."]}}